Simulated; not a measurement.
{"material": "amorphous Si₆₄Mg₃₆ oxynitride with 63% N", "family": "silicate glasses and oxynitrides", "design": {"base": "Si", "second": "Mg", "second_percent": 36, "third": null, "third_percent": 0, "fourth": null, "fourth_percent": 0, "nitrogen": 63}, "nominal_atomic_percent": {"Mg": 16.02, "N": 34.96, "O": 20.53, "Si": 28.48}, "method": "The learned potential PET-MAD-S 1.6 cooled 6 melts of about 100 atoms (starting temperature 3700 to 4200 K) at 81 to 92 K/ps, with its pressure corrected to DFT's, to 45% of their starting temperature, and then to 300 K in a few ps. r²SCAN+rVV10 then relaxed each glass's atoms and volume at 0 K. Springs kept the hot anions from pairing. So fast a quench leaves more disorder than a real glass has, and the composition may really crystallise or unmix. VASP then calculated the cells in r²SCAN+rVV10 at one k-point, without spin. A learned potential proposes how the ions follow a strain or a field, and directions in which it slides are pinned. That can leave one cell's modulus a fifth too high. The moduli are Voigt's averages, an upper bound. Neighbours are counted within 1.32 times the cation's usual distance to its three nearest anions, and their means are over the cations. The mean bond length averages each kind of bond's median. The formation energy is from the elements' crystals and molecules, with no correction. The electrons' responses are plain r²SCAN's. The spectrum is of independent electrons on a finer mesh, with the empty bands raised by HSE06's shift. Tauc's line is fitted where α is 30,000 to 200,000 per cm, and no gap is given where it ends well below the cells' lowest transitions. The index is at 633 nm, from ε∞ in a finite field, with that spectrum's dispersion.", "check_against_measurements": {"summary": "Against measurements on dense films and bulk glasses of oxides and oxynitrides, this method's mean error, and its root-mean-square error in a change, were: density 1% low and 5% (45 cases); Young's modulus 18% low and 21% (29 cases); index 1% high and 3% (34 cases); dielectric constant κ 3% low and 37% (76 cases); Tauc gap 13% low and 23% (31 cases, and 1 with no value). Over amorphous materials of all sorts, they were 1% high and 2% for 50 bond lengths, and 1% high and 13% for 53 coordination numbers. No formation energy or thermal conductivity was compared.", "properties": {"density": {"bar": "met", "least_change_taken_as_resolved": "12%"}, "Young's modulus": {"bar": "missed, with an error in a change of 21% (23% among films), against a bar of 11% and 64% for predicting no change", "least_change_taken_as_resolved": "26%"}, "refractive index": {"bar": "missed, with an error in a change of 4.1% among films, against a bar of 3.5% and 19% for predicting no change", "least_change_taken_as_resolved": "7%"}, "dielectric constant κ": {"bar": "missed, with an error in a change of 37% (45% among films), against a bar of 15% and 90% for predicting no change", "least_change_taken_as_resolved": "45%"}, "Tauc gap": {"bar": "missed, with an error in a change of 23%, against a bar of 9% and 39% for predicting no change", "least_change_taken_as_resolved": "26%"}, "mean bond length": {"bar": "missed, with an error in a change of 2.7% among films, against a bar of 2% and 22% for predicting no change", "least_change_taken_as_resolved": "4%"}, "mean coordination number": {"bar": "missed, with an error in a change of 13% (15% among films), against a bar of 10% and 69% for predicting no change", "least_change_taken_as_resolved": "17%"}}}, "density_g_per_cm3": {"mean": 2.901, "standard_error": 0.017, "cells": 6}, "youngs_modulus_gpa": {"mean": 167.89, "standard_error": 4.588, "cells": 6}, "refractive_index": {"mean": 1.864, "standard_error": 0.004, "cells": 4}, "static_dielectric_constant": {"mean": 8.884, "standard_error": 0.332, "cells": 4}, "tauc_gap_ev": {"mean": 4.703, "standard_error": 0.107, "cells": 4}, "mean_coordination": {"mean": 4.247, "standard_error": 0.025, "cells": 6}, "mean_bond_length_angstrom": {"mean": 1.868, "standard_error": 0.002, "cells": 6}, "formation_energy_ev_per_atom": {"mean": -1.769, "standard_error": 0.01, "cells": 6}, "neighbours": {"Mg": {"N": {"number": 2.938, "median_distance_angstrom": 2.149}, "O": {"number": 1.771, "median_distance_angstrom": 2.054}}, "N": {"Mg": {"number": 1.343, "median_distance_angstrom": 2.149}, "Si": {"number": 2.29, "median_distance_angstrom": 1.724}}, "O": {"Mg": {"number": 1.382, "median_distance_angstrom": 2.054}, "Si": {"number": 1.634, "median_distance_angstrom": 1.659}}, "Si": {"N": {"number": 2.813, "median_distance_angstrom": 1.724}, "O": {"number": 1.175, "median_distance_angstrom": 1.659}}}, "spectrum": {"note": "Near and below the gap it includes the defect states that so fast a quench leaves.", "photon_energy_ev": [3.7, 4.2, 4.7, 5.2, 5.7, 6.2, 6.7, 7.2, 7.7], "epsilon_2": [0.0, 0.002, 0.037, 0.129, 0.384, 0.686, 1.126, 1.737, 2.283]}, "notes_on_the_results": {"remarks": ["HSE06's highest filled and lowest empty levels at Γ, which may be a defect's, lie 4.29, 4.38, 4.03, 4.38 eV apart in the cells. It puts the six levels on each side of the gap 0.91 eV further apart, on average, than r²SCAN does.", "Tauc's line is fitted to the cells' mean r²SCAN spectrum of independent electrons, raised by that much, where α is 30,000 to 200,000 cm⁻¹. α first reaches 10,000 cm⁻¹ at 5.05 eV and 100,000 cm⁻¹ at 6.25 eV.", "The cells' own indices are 1.867, 1.853, 1.866, 1.870, and those cells' mean density is 2.892 g/cm³."]}, "run_times": ["melt and quench on the learned potential PET-MAD-S 1.6, 6 runs (97 to 103 atoms): 5,450 to 7,848 s each on 4 vCPUs (AMD EPYC).", "r²SCAN+rVV10 relaxation in VASP, 6 runs (97 to 103 atoms): 172 to 270 s each on 16 vCPUs (AMD EPYC, Intel Xeon).", "r²SCAN response to a field in VASP, 4 runs (97 to 103 atoms): 498 to 594 s each on 16 vCPUs (AMD EPYC, Intel Xeon).", "r²SCAN+rVV10 force constants in VASP, 4 runs (97 to 103 atoms): 315 to 1,181 s each on 16 vCPUs (AMD EPYC, Intel Xeon).", "r²SCAN+rVV10 elastic constants in VASP, 6 runs (97 to 103 atoms): 499 to 957 s each on 16 vCPUs (AMD EPYC, Intel Xeon).", "HSE06 levels in VASP, 4 runs (97 to 103 atoms): 77 to 120 s each on 16 vCPUs (Intel Xeon).", "r²SCAN optical spectrum in VASP, 4 runs (97 to 103 atoms): 317 to 397 s each on 16 vCPUs (AMD EPYC, Intel Xeon)."]}